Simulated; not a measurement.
{"formula": "C2H5CdN3O5S", "space_group": "P-1", "property": "phonon spectrum", "method": {"name": "harmonic phonons by finite displacements in r²SCAN+rVV10", "program": "The DFT code for the forces and phonopy 4.13 for the interpolation, with our own scripts for the force constants and sums", "known_error": "In our tests of r²SCAN on insulators without moments, the highest optical frequency at Γ, without any longitudinal shift, was typically 1.3% from the measured one (91 crystals) and the entropy at 298 K 1.2% (62), with nine in ten within about 6 and 4%, but one soft polar mode was 30% too low."}, "notes": ["The force constants are from frozen waves at 8 distinct wavevectors, on a superlattice that is at least 11 Å across.", "The LO–TO splitting is from Born charges and ε∞ found by perturbation theory with r²SCAN.", "The optical frequencies at Γ are without the shift of the longitudinal modes.", "The sums over the modes are given whether or not the crystal survives to each temperature, and leave out anharmonicity and thermal expansion.", "An instability between the calculated wavevectors could be missed, as could a weak one to a uniform strain.", "The Debye temperature is that of a Debye spectrum with the same mean frequency, and can lie far from the usual one, which rests on the sound waves.", "Wavevectors q are in the reciprocal axes of the conventional cell.", "The remaining notes are on the crystal's structure and ground state.", "The gap in r²SCAN+rVV10 is typically 20 to 30% too narrow, by our tests."], "caution": "Some of these results are doubtful; see the notes after them.", "structure": {"cell": {"a": 5.517, "b": 7.774, "c": 9.347, "alpha": 77.82, "beta": 72.68, "gamma": 86.57}, "sites": [["Cd", "1a", 0, 0, 0], ["Cd", "1h", 0.5, 0.5, 0.5], ["C", "2i", 0.0034, 0.5663, 0.7706], ["C", "2i", 0.2958, 0.7301, 0.773], ["O", "2i", 0.2233, 0.2657, 0.5339], ["O", "2i", 0.2565, 0.9476, 0.1593], ["O", "2i", 0.2935, 0.6954, 0.3517], ["O", "2i", 0.3324, 0.137, 0.8034], ["O", "2i", 0.4615, 0.6811, 0.0841], ["N", "2i", 0.0889, 0.3419, 0.1208], ["N", "2i", 0.0951, 0.7629, 0.8824], ["N", "2i", 0.2468, 0.6084, 0.7011], ["H", "2i", 0.0379, 0.2763, 0.5642], ["H", "2i", 0.1065, 0.5262, 0.2558], ["H", "2i", 0.2704, 0.3395, 0.044], ["H", "2i", 0.2574, 0.1924, 0.6247], ["H", "2i", 0.4762, 0.7953, 0.7444], ["S", "2i", 0.4203, 0.7976, 0.1941]], "relaxed_in": "r²SCAN+rVV10", "starting_structure": "a measured one from the Crystallography Open Database"}, "values": {"has_imaginary_modes": null, "highest_frequency_cm-1": 3506, "optical_frequencies_at_gamma_cm-1": [44, 59, 64, 76, 91, 92, 105, 107, 108, 115, 128, 128, 130, 143, 143, 148, 148, 159, 161, 168, 174, 175, 192, 195, 203, 213, 214, 227, 238, 254, 266, 308, 312, 434, 442, 468, 468, 533, 539, 600, 606, 608, 612, 621, 624, 665, 666, 688, 690, 730, 752, 757, 767, 905, 905, 919, 920, 950, 953, 973, 977, 991, 999, 1011, 1011, 1039, 1049, 1091, 1097, 1105, 1121, 1148, 1152, 1192, 1195, 1208, 1210, 1301, 1301, 1329, 1329, 1406, 1407, 1535, 1537, 1581, 1584, 1681, 1684, 2922, 2936, 3258, 3258, 3264, 3264, 3450, 3454, 3487, 3490], "highest_longitudinal_frequency_at_gamma_cm-1": 3506, "frequencies_at_zone_boundary_cm-1": {"q = (0, 1/2, 1/2)": [15, 27, 42, 59, 62, 78, 80, 90, 91, 96, 106, 108, 113, 115, 126, 131, 132, 143, 153, 156, 162, 168, 171, 174, 179, 199, 201, 204, 210, 222, 226, 236, 236, 260, 311, 318, 435, 439, 467, 469, 534, 539, 600, 606, 611, 615, 620, 624, 665, 666, 688, 692, 734, 748, 756, 780, 905, 906, 919, 921, 953, 953, 975, 977, 992, 1000, 1011, 1012, 1040, 1057, 1094, 1097, 1106, 1125, 1157, 1175, 1193, 1195, 1208, 1216, 1300, 1301, 1328, 1330, 1406, 1407, 1536, 1537, 1581, 1584, 1681, 1685, 2929, 2945, 3258, 3258, 3264, 3265, 3451, 3454, 3486, 3494], "q = (0, 0, 1/2)": [25, 44, 47, 58, 59, 67, 70, 89, 100, 100, 105, 110, 112, 121, 122, 133, 134, 140, 144, 148, 159, 167, 173, 176, 184, 189, 201, 212, 222, 222, 226, 230, 250, 259, 314, 316, 435, 440, 467, 468, 536, 539, 603, 606, 611, 614, 622, 623, 665, 666, 690, 690, 729, 752, 768, 768, 905, 906, 919, 921, 950, 954, 976, 979, 991, 999, 1010, 1012, 1053, 1054, 1094, 1095, 1124, 1125, 1152, 1159, 1193, 1195, 1209, 1211, 1300, 1301, 1328, 1329, 1406, 1407, 1536, 1537, 1581, 1584, 1684, 1685, 2924, 2962, 3258, 3258, 3264, 3265, 3450, 3457, 3490, 3496], "q = (0, 1/2, 0)": [40, 42, 43, 54, 55, 61, 81, 86, 93, 97, 99, 112, 120, 121, 126, 126, 136, 138, 149, 152, 160, 169, 170, 174, 178, 194, 201, 209, 218, 223, 229, 236, 246, 259, 309, 314, 437, 439, 468, 469, 534, 539, 602, 607, 611, 612, 622, 622, 665, 666, 690, 691, 735, 749, 758, 775, 906, 906, 920, 920, 953, 954, 974, 976, 992, 1000, 1011, 1011, 1048, 1056, 1095, 1095, 1102, 1119, 1160, 1177, 1192, 1195, 1207, 1212, 1301, 1301, 1329, 1330, 1406, 1407, 1535, 1537, 1581, 1584, 1681, 1684, 2925, 2932, 3258, 3258, 3264, 3266, 3450, 3454, 3489, 3490], "q = (1/2, 1/2, 0)": [44, 48, 53, 54, 59, 72, 73, 76, 85, 95, 98, 108, 119, 121, 130, 136, 139, 145, 154, 155, 158, 161, 171, 175, 176, 193, 195, 196, 216, 226, 242, 250, 257, 267, 285, 303, 435, 437, 471, 472, 542, 557, 601, 605, 607, 610, 619, 622, 665, 665, 691, 693, 736, 745, 763, 766, 900, 904, 914, 915, 960, 965, 974, 974, 992, 1000, 1013, 1013, 1045, 1054, 1095, 1099, 1114, 1130, 1144, 1170, 1194, 1195, 1203, 1205, 1301, 1304, 1329, 1329, 1406, 1406, 1535, 1536, 1582, 1583, 1684, 1688, 2933, 2939, 3258, 3258, 3264, 3265, 3453, 3464, 3494, 3497], "q = (1/2, 0, 1/2)": [45, 56, 60, 62, 69, 73, 78, 83, 88, 95, 98, 102, 108, 113, 128, 132, 135, 138, 150, 159, 165, 166, 169, 170, 180, 190, 203, 215, 216, 229, 239, 247, 252, 259, 288, 303, 434, 439, 472, 472, 541, 552, 600, 605, 606, 610, 621, 626, 664, 666, 690, 692, 731, 754, 756, 766, 900, 904, 914, 915, 959, 965, 970, 977, 992, 997, 1012, 1014, 1043, 1058, 1096, 1099, 1115, 1137, 1144, 1160, 1194, 1196, 1205, 1210, 1301, 1305, 1328, 1331, 1405, 1407, 1534, 1537, 1582, 1584, 1685, 1687, 2932, 2936, 3258, 3258, 3264, 3265, 3452, 3466, 3494, 3499], "q = (1/2, 1/2, 1/2)": [51, 56, 58, 64, 67, 73, 73, 82, 89, 96, 98, 106, 113, 116, 126, 130, 134, 144, 144, 152, 161, 169, 170, 172, 181, 190, 199, 209, 219, 222, 240, 242, 260, 262, 288, 303, 435, 437, 471, 473, 541, 553, 600, 604, 608, 609, 620, 623, 664, 666, 691, 692, 736, 744, 762, 769, 901, 902, 914, 915, 961, 964, 973, 973, 992, 1000, 1012, 1014, 1048, 1049, 1097, 1101, 1114, 1127, 1144, 1168, 1194, 1196, 1201, 1206, 1301, 1304, 1328, 1330, 1405, 1407, 1534, 1537, 1582, 1584, 1685, 1687, 2930, 2936, 3258, 3258, 3265, 3265, 3453, 3464, 3496, 3496], "q = (1/2, 0, 0)": [53, 55, 58, 65, 69, 74, 76, 78, 81, 91, 98, 106, 119, 120, 130, 130, 137, 137, 147, 148, 150, 166, 173, 178, 179, 194, 208, 210, 220, 227, 238, 240, 256, 263, 287, 304, 434, 438, 470, 473, 543, 554, 600, 605, 606, 610, 622, 624, 665, 665, 691, 692, 731, 754, 756, 763, 900, 903, 914, 915, 960, 965, 971, 978, 992, 997, 1012, 1014, 1050, 1053, 1091, 1100, 1119, 1137, 1143, 1159, 1195, 1195, 1204, 1213, 1301, 1304, 1329, 1330, 1405, 1406, 1535, 1537, 1583, 1583, 1686, 1686, 2936, 2939, 3258, 3258, 3264, 3265, 3452, 3467, 3496, 3496]}, "dispersion_cm-1": {"(ζ, 0, 0)": {"ζ = 0": [0, 0, 0, 44, 59, 68, 77, 92, 92, 107, 107, 112, 115, 128, 129, 130, 143, "…", 3265, 3450, 3470, 3490, 3493], "ζ = 1/4*": [23, 38, 52, 57, 61, 70, 80, 86, 89, 98, 103, 108, 114, 124, 128, "…", 3265, 3451, 3468, 3492, 3496], "ζ = 1/2": [53, 55, 58, 65, 69, 74, 76, 78, 81, 91, 98, 106, 119, 120, 130, "…", 3264, 3265, 3452, 3467, 3496, 3496]}, "(0, ζ, 0)": {"ζ = 0": [0, 0, 0, 47, 59, 66, 76, 92, 94, 107, 107, 110, 115, 128, 130, 130, 143, "…", 3266, 3450, 3454, 3490, 3490], "ζ = 1/4*": [26, 27, 31, 46, 57, 69, 78, 88, 94, 98, 106, 111, 119, 124, 128, "…", 3266, 3450, 3454, 3489, 3490], "ζ = 1/2": [40, 42, 43, 54, 55, 61, 81, 86, 93, 97, 99, 112, 120, 121, 126, "…", 3266, 3450, 3454, 3489, 3490]}, "(0, 0, ζ)": {"ζ = 0": [0, 0, 0, 45, 59, 65, 76, 92, 96, 105, 107, 110, 115, 128, 129, 130, 143, "…", 3265, 3450, 3457, 3490, 3496], "ζ = 1/4*": [18, 28, 35, 46, 63, 69, 74, 87, 94, 103, 105, 112, 118, 124, 127, "…", 3265, 3450, 3457, 3490, 3496], "ζ = 1/2": [25, 44, 47, 58, 59, 67, 70, 89, 100, 101, 105, 109, 112, 121, 122, "…", 3265, 3450, 3457, 3490, 3496]}}, "density_of_states": {"bin_width_cm-1": 200, "percent_of_modes": [26, 9, 6, 13, 10, 12, 6, 6, 2, 0, 0, 0, 0, 0, 2, 0, 4, 4]}, "mean_frequency_cm-1": 916, "mean_frequency_by_element_cm-1": {"Cd": 120, "C": 892, "O": 469, "N": 750, "H": 1679, "S": 673}, "debye_temperature_of_the_mean_frequency_K": 1757, "widest_gap_cm-1": 1234, "branch_groups": [{"branches": 34, "range_cm-1": [0, 271], "kinetic_energy_percent": {"O": 41, "N": 21, "Cd": 17, "C": 12}}, {"branches": 2, "range_cm-1": [285, 318], "kinetic_energy_percent": {"O": 82}}, {"branches": 2, "range_cm-1": [434, 442], "kinetic_energy_percent": {"O": 99}}, {"branches": 2, "range_cm-1": [467, 473], "kinetic_energy_percent": {"O": 94}}, {"branches": 2, "range_cm-1": [533, 557], "kinetic_energy_percent": {"H": 90}}, {"branches": 6, "range_cm-1": [598, 632], "kinetic_energy_percent": {"O": 75, "S": 20}}, {"branches": 2, "range_cm-1": [664, 667], "kinetic_energy_percent": {"N": 61, "C": 22, "H": 16}}, {"branches": 2, "range_cm-1": [688, 693], "kinetic_energy_percent": {"N": 52, "C": 28, "H": 19}}, {"branches": 1, "range_cm-1": [729, 736], "kinetic_energy_percent": {"H": 93}}, {"branches": 3, "range_cm-1": [744, 784], "kinetic_energy_percent": {"H": 90}}, {"branches": 2, "range_cm-1": [900, 907], "kinetic_energy_percent": {"H": 73, "C": 24}}, {"branches": 2, "range_cm-1": [914, 921], "kinetic_energy_percent": {"H": 73, "C": 24}}, {"branches": 4, "range_cm-1": [950, 979], "kinetic_energy_percent": {"H": 47, "O": 41}}, {"branches": 4, "range_cm-1": [991, 1014], "kinetic_energy_percent": {"N": 53, "C": 25, "H": 10, "O": 10}}, {"branches": 12, "range_cm-1": [1039, 1216], "kinetic_energy_percent": {"O": 27, "H": 23, "N": 21, "S": 21}}, {"branches": 2, "range_cm-1": [1300, 1305], "kinetic_energy_percent": {"H": 37, "N": 35, "C": 27}}, {"branches": 2, "range_cm-1": [1328, 1332], "kinetic_energy_percent": {"N": 49, "C": 39, "H": 11}}, {"branches": 2, "range_cm-1": [1405, 1407], "kinetic_energy_percent": {"C": 46, "N": 28, "H": 26}}, {"branches": 2, "range_cm-1": [1534, 1537], "kinetic_energy_percent": {"C": 55, "N": 25, "H": 20}}, {"branches": 2, "range_cm-1": [1581, 1584], "kinetic_energy_percent": {"H": 52, "N": 33, "C": 15}}, {"branches": 2, "range_cm-1": [1681, 1688], "kinetic_energy_percent": {"H": 94}}, {"branches": 2, "range_cm-1": [2922, 2986], "kinetic_energy_percent": {"H": 90, "N": 10}}, {"branches": 4, "range_cm-1": [3257, 3267], "kinetic_energy_percent": {"H": 91}}, {"branches": 2, "range_cm-1": [3450, 3472], "kinetic_energy_percent": {"H": 95}}, {"branches": 2, "range_cm-1": [3486, 3506], "kinetic_energy_percent": {"H": 93}}], "zero_point_energy_meV_per_atom": 170.3, "vibrational_free_energy_meV_per_atom": {"50 K": 170, "100 K": 168, "200 K": 160, "298 K": 148, "600 K": 85, "1000 K": -39}, "vibrational_entropy_J_per_K_mol_atoms": {"50 K": 1.8, "100 K": 4.9, "200 K": 10.2, "298 K": 14.4, "600 K": 24.8, "1000 K": 34.6}, "isochoric_heat_capacity_J_per_K_mol_atoms": {"50 K": 3.1, "100 K": 6.1, "200 K": 9.3, "298 K": 12.0, "600 K": 17.5, "1000 K": 20.7}, "isochoric_specific_heat_at_298_K_J_per_g_K": 0.688, "mean_on_site_force_constant_N_per_m": {"Cd": 140, "C": 891, "O": 390, "N": 723, "H": 243, "S": 1212}, "rms_displacement_along_one_axis_at_298_K_Å": null, "rms_displacement_along_one_axis_at_0_K_Å": null, "rms_displacement_by_axis_at_298_K_Å": null}, "ground_state": {"method": "r²SCAN+rVV10", "program": "dft", "energy_above_hull_meV_per_atom": 146, "magnetic_order": "none"}, "notes_on_the_results": {"notes": ["No mode is imaginary at the wavevectors that were calculated. Between them the interpolation dips to 6i cm⁻¹ in a few modes, which is probably its own error.", "The mode of 15 cm⁻¹ at q = (0, 1/2, 1/2) is within the calculation's noise of zero, and so might be imaginary.", "The zone's boundary is listed only where a wave doubles the cell. The softest mode there has 53% of its kinetic energy on Cd, 28% on O and 11% on S.", "The displacements are unsettled and may be far off, and the sums at 50 to 200 K are less sure than the rest, since they rest on the longest waves, which the interpolation makes too soft.", "The dispersion's lines are in the reciprocal axes of the conventional cell, and run from Γ up to the wave that doubles the primitive cell. A point with * is interpolated, which is least sure for the lowest branches, and can make a real mode imaginary. At ζ = 0 the longitudinal modes have their shift for that direction. Here the interpolation may well make the lowest modes too soft. Only the lowest and the highest modes are listed, and … stands for the rest."]}, "run_times": {"this_property": ["r²SCAN+rVV10 single point, 475 runs: from 5 s (34 atoms, 32 k-points) to 66 s (68 atoms, 16 k-points) on 16 vCPUs, summing to 2.7 h.", "r²SCAN DFPT permittivity and Born charges with their ground state (34 atoms, 32 k-points, further k-points of its own for the field's response): 24 s on 16 vCPUs (Intel Xeon).", "phonopy, phonon spectrum and thermal properties from given force constants (34 atoms): 24 s on 4 vCPUs (AMD EPYC).", "phonopy, phonon density of states from given force constants (34 atoms): 9 s on 4 vCPUs (AMD EPYC).", "phonopy, phonon dispersion from given force constants (34 atoms): 2 s on 4 vCPUs (AMD EPYC).", "Together these used 44 vCPU-hours."]}}